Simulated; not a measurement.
{"formula": "AcNpPO2", "space_group": "Cmcm", "property": "band gap", "method": {"name": "HSE06, without phonons or spin–orbit coupling", "program": "dft"}, "notes": ["HSE06 exaggerates a metal's splitting of the spins, and can make a half-metal of one that really has no such gap, or no moments.", "The calculation keeps the crystal's symmetry, so it could miss a gap that needs orbitals or charges to order, or atoms to pair.", "The remaining notes are on the crystal's structure and ground state.", "A partly filled 5f shell has several states in r²SCAN, and a calculation can end in one that is up to 0.1 eV per atom above the lowest, with another gap and another ranking of the magnetic orders.", "The ground state's moments on neptunium are the spins alone, without the orbital moments that spin–orbit coupling brings. The real moments on neptunium, and their order, may be quite different, or they may vanish.", "DFT can miss strong correlation in the 5f bands of neptunium, so the real states at the Fermi level may be quite different.", "Without a U, r²SCAN can turn an insulating oxide or halide with moments into a metal.", "r²SCAN can give a metal moments that are too large, or that the real one lacks, and can choose the wrong order."], "caution": "Some of these results are doubtful; see the notes after them.", "values": {"band_gap_eV": 0.0, "gap_of_one_spin_eV": 1.21}, "structure": {"cell": {"a": 4.073, "b": 12.299, "c": 7.717}, "sites": [["Ac", "4c", 0, 0.2692, 0.25], ["Np", "4a", 0, 0, 0], ["P", "4c", 0, 0.5382, 0.25], ["O", "8f", 0, 0.1657, 0.5563]], "relaxed_in": "r²SCAN", "starting_structure": "a calculated one from the Alexandria database"}, "ground_state": {"method": "r²SCAN", "program": "dft", "energy_above_hull_meV_per_atom": 6, "band_gap_eV": 0.0, "band_gap_with_spin_orbit_eV": 0.0, "magnetic_order": "ferromagnetic", "kind_of_order_is_decided_in_this_method": false}, "notes_on_the_results": {"notes": ["The bands touch, cross or nearly do, so any gap is under 0.05 eV.", "The band edges aren't followed once the gap has closed, so how far the bands overlap or have crossed is unknown.", "It is a half-metal in HSE06: the minority spin has a gap of 1.21 eV, with the Fermi level about 1.0 eV above the gap's lower edge.", "In r²SCAN it is a half-metal too.", "The remaining notes are on the crystal's structure and ground state.", "The magnetic order is undecided, since the lowest states are too close to rank with confidence."], "on_the_method": {"known_error": "In our tests HSE06 and r²SCAN disagreed on which magnets are half-metals, as on Co₂MnSi and Co₂FeSi, and we have no test of one spin's gap against measurement."}}, "run_times": {"this_property": ["HSE06 single point with band energies, 4 runs (10 atoms, 96 k-points, spin-polarised): from 8.4 min (bands at 4 k-points) to 20 min (bands at 8 k-points) on 32 vCPUs (Intel Xeon), summing to 62 min.", "PBEsol+U single point, 2 runs (10 atoms, 12 k-points, spin-polarised): 17 s to 1.7 min each on 4 vCPUs (Intel Xeon).", "PBEsol+U search for the lowest filling of the orbitals (10 atoms, 12 k-points, spin-polarised, light settings): 2.5 min on 4 vCPUs (Intel Xeon).", "Together these used 33 vCPU-hours."]}}